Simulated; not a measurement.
{"formula": "C8H6Br2N2S", "space_group": "Pca2_1", "property": "relaxed structure and formation energy", "method": {"name": "r²SCAN+rVV10", "program": "dft", "known_error": "On molecular and organic crystals with hydrogen in our tests, none with a Hubbard U, it put 14 formation energies 0.1 eV per atom below their measured enthalpies, and made volumes 5% too small, on average. Its competing phases and elements may have used any of our builds. Put on one zero, their energies agreed within 0.13 meV per atom in nine of ten, but about one magnetic run in fifty ended in another state."}, "notes": ["The hull is built from a list of measured and predicted phases of these elements, in the same method. Most of those were relaxed by a learned potential and then loosely by DFT, which in a few left the potential's cell as it was.", "The formation energy leaves out zero-point energy, which matters with so much hydrogen.", "The cohesive energy is relative to free atoms, and not to free molecules.", "An organic compound can lie far above the hull and still keep, since its bonds change only over high barriers.", "The groups are judged by their atoms' distances, and leave out bonds to metals.", "A label such as C1 counts that element's sites, in the structure's order.", "The formation energy is relative to graphite, H₂ molecules, N₂ molecules, orthorhombic S₈ and solid Br₂.", "Our list of phases has no other structure of this formula, so none was compared.", "In a crystal of molecules, the gap in r²SCAN+rVV10 was typically 35 to 45% narrower than by G₀W₀ in our tests."], "values": {"formation_energy_eV_per_atom": 0.05, "energy_above_hull_meV_per_atom": 337, "cohesive_energy_eV_per_atom": 4.76, "band_gap_eV": 2.21, "gap_is_direct": false, "least_direct_gap_eV": 2.34, "density_g_per_cm3": 2.24, "volume_Å3_per_atom": 12.58, "magnetic_order": "none", "covalent_groups_of_non_metals_per_formula_unit": {"C8H6Br2N2S": 1}, "dimensions_of_bonding": 0, "is_polar": true, "nearest_neighbours_Å": {"C–H": 1.08, "C–N": 1.31, "C–S": 1.7, "C–Br": 1.98}, "neighbours": {"C1, C2, C5 and C6": "1 N at 1.31 to 1.36 Å and 2 C at 1.38 to 1.49 Å", "C3 and C7": "2 H at 1.09 Å (111 to 112° apart), 1 C at 1.48 to 1.49 Å and 1 Br at 1.98 to 1.99 Å (C–C–Br 107 to 110°)", "C4 and C8": "1 H at 1.08 Å, 1 C at 1.38 Å and 1 S at 1.70 Å (C–C–S 110°)", "H1, H2, H3, H4, H5 and H6": "1 C at 1.08 to 1.09 Å", "N1 and N2": "2 C at 1.31 to 1.36 Å (116 to 117° apart)", "S": "2 C at 1.70 Å (95° apart)", "Br1 and Br2": "1 C at 1.98 to 1.99 Å"}, "lowest_mixture_of_other_formulas": [{"formula": "NH4Br", "space_group": "P-43m", "share_of_atoms": 0.474, "formation_energy_eV_per_atom": -0.6, "structure_is_from": "the Materials Project"}, {"formula": "C", "share_of_atoms": 0.421}, {"formula": "S2Br2", "space_group": "Aea2", "share_of_atoms": 0.053, "formation_energy_eV_per_atom": -0.05, "structure_is_from": "the Materials Project"}, {"formula": "N2", "space_group": "P4_2/mnm", "share_of_atoms": 0.026, "formation_energy_eV_per_atom": -0.047, "structure_is_from": "the Materials Project"}, {"formula": "S", "share_of_atoms": 0.026}], "energy_above_that_mixture_meV_per_atom": 337}, "structure": {"cell": {"a": 10.297, "b": 12.261, "c": 7.57}, "sites": [["C", "4a", 0.0155, 0.1567, 0], ["C", "4a", 0.0233, 0.6433, 0.3622], ["C", "4a", 0.0427, 0.0472, 0.0748], ["C", "4a", 0.0597, 0.5496, 0.273], ["C", "4a", 0.0865, 0.252, 0.059], ["C", "4a", 0.0992, 0.737, 0.3101], ["C", "4a", 0.1768, 0.2453, 0.2118], ["C", "4a", 0.194, 0.7108, 0.1877], ["H", "4a", 0.0205, 0.4684, 0.2847], ["H", "4a", 0.0375, 1.0085, 0.5514], ["H", "4a", 0.0695, 0.0473, 0.2135], ["H", "4a", 0.2335, 0.1707, 0.2198], ["H", "4a", 0.2377, 0.3173, 0.2211], ["H", "4a", 0.2626, 0.7652, 0.1257], ["N", "4a", 0.0691, 0.3489, 0.9895], ["N", "4a", 0.0749, 0.8374, 0.3781], ["S", "4a", 0.1855, 0.5765, 0.1348], ["Br", "4a", 0.0672, 0.2455, 0.4279], ["Br", "4a", 0.1937, 0.982, 0.9521]], "relaxed_in": "r²SCAN+rVV10", "before_relaxation": {"source": "a measured one from the Crystallography Open Database", "space_group": "Pca2_1", "cell": {"a": 10.577, "b": 12.475, "c": 7.715}, "sites": [["C", "4a", 0.0137, 0.157, 0], ["C", "4a", 0.0252, 0.6466, 0.364], ["C", "4a", 0.0433, 0.0486, 0.0719], ["C", "4a", 0.0619, 0.5553, 0.2784], ["C", "4a", 0.0824, 0.2525, 0.0594], ["C", "4a", 0.0979, 0.7382, 0.3121], ["C", "4a", 0.1716, 0.2462, 0.2083], ["C", "4a", 0.1871, 0.714, 0.1905], ["H", "4a", 0.026, 0.488, 0.2948], ["H", "4a", 0.0291, 0.9982, 0.5568], ["H", "4a", 0.0605, 0.0544, 0.195], ["H", "4a", 0.2214, 0.181, 0.2014], ["H", "4a", 0.2286, 0.3071, 0.2072], ["H", "4a", 0.2431, 0.7632, 0.1427], ["N", "4a", 0.0651, 0.3474, 0.9914], ["N", "4a", 0.0738, 0.8388, 0.3807], ["S", "4a", 0.1819, 0.582, 0.1383], ["Br", "4a", 0.0699, 0.2466, 0.4214], ["Br", "4a", 0.1895, 0.9874, 0.9546]]}}, "measured": ["Measured at an unlisted temperature: a = 10.577 Å, b = 12.475 Å and c = 7.715 Å (Journal of Organic Chemistry, 2008; COD 4023820). The relaxed volume is 6.1% smaller. In the measured cell, the relaxed fractional coordinates put every atom but H within 0.09 Å of its measured place, and every H within 0.27 Å. A measured place of H is often rough, above all where it was found with X-rays, which hardly see H and put it too near the atom that it is bonded to."], "notes_on_the_results": {"notes": ["DFT reaches this structure both by itself and after a learned potential has taken the relaxation's first steps. No distortion of lower symmetry was looked for, except any that an order of spins or orbitals brings, so the crystal may be unstable against one.", "Its volume ends 6% smaller than in the measured structure from which it began. The calculation leaves out thermal and zero-point expansion.", "The strongest bonds, judged by their lengths, form separate C₈H₆N₂SBr₂ groups, and the shortest contact between those is H–H at 2.62 Å. Between atoms other than H it is N–Br at 3.02 Å.", "No moments survive from a start with parallel spins.", "The band gap is indirect, from Γ to the zone-boundary point k = (0, 0, 0.5). The least direct gap lies at Γ. Here k is in the reciprocal axes of the conventional cell."]}, "run_times": {"relaxation_and_ground_state": ["The learned potential PET-MAD, first guess at the structure, which DFT may not use (76 atoms): 30 s on 4 vCPUs (Intel Xeon).", "r²SCAN+rVV10 single point, 2 runs (76 atoms, 12 k-points, spin-polarised): 29 to 32 s each on 16 vCPUs (Intel Xeon).", "r²SCAN+rVV10 relaxation, 4 runs (76 atoms): from 20 s (8 k-points, 3 steps) to 60 s (12 k-points, 12 steps) on 16 vCPUs (Intel Xeon), summing to 2.4 min.", "r²SCAN+rVV10 single point with band energies, 2 runs (76 atoms, 12 k-points): 24 s (bands at 17 k-points) and 46 s (bands at 46 k-points) on 16 vCPUs (Intel Xeon).", "Together these used 75 vCPU-minutes."]}}